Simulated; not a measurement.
{"formula": "Cr2Pt9Ag", "space_group": "P4/mmm", "property": "magnetocrystalline anisotropy and orbital moments", "method": {"name": "r²SCAN with spin–orbit coupling, in the projected form, by second variation, summed by tetrahedra", "program": "dft", "known_error": "On 20 ferromagnetic metals in our tests, given their measured structures and orders, it had the measured easy direction for 16 and the anisotropy constant within a factor of two for 10, but another order can reverse its sign. r²SCAN has no unique form for spins that can tilt. On 60 random magnets with small cells, in the DFT code but with smearing, older PAW data and coarser k-meshes, the spin–orbit part in its multicollinear form, which we trust less, differed from the projected form's by a median of 21%, and had the other sign for 6. In the projected form, second variation came within 10% of self-consistent runs for 56 of the 58 of those that had both."}, "notes": ["With so heavy an element, second variation can be a third off a self-consistent result.", "The anisotropy is for 0 K, and includes the dipolar energy. We haven't tested the orbital moments against measurements.", "The remaining notes are on the crystal's structure and ground state.", "r²SCAN puts the magnetic metals Cr, Fe and Co too low in energy beside many of their compounds, so one that has been made can seem unstable, most of all where that element is among its competing phases.", "r²SCAN can give a metal moments that are too large, or that the real one lacks, and can choose the wrong order."], "values": {"anisotropy_constant_MJ_per_m3": -0.22, "anisotropy_energy_meV_per_magnetic_atom": -0.12, "easy_plane_at_right_angles_to": "c", "direction_is_clear_of_the_k_point_error": false, "orbital_moments_μB": {"spins along c": {"Cr": 0.101}, "spins along [110]": {"Cr": 0.108}}}, "structure": {"cell": {"a": 3.928, "c": 11.76}, "sites": [["Cr", "2g", 0, 0, 0.3337], ["Pt", "1c", 0.5, 0.5, 0], ["Pt", "2e", 0, 0.5, 0.5], ["Pt", "2h", 0.5, 0.5, 0.3362], ["Pt", "4i", 0, 0.5, 0.1734], ["Ag", "1a", 0, 0, 0]], "relaxed_in": "r²SCAN", "starting_structure": "a calculated one from the Alexandria database"}, "ground_state": {"method": "r²SCAN", "program": "dft", "energy_above_hull_meV_per_atom": 17, "magnetic_order": "antiferromagnetic"}, "notes_on_the_results": {"notes": ["In the calculated order, spins are opposed in all of the Cr–Cr pairs at 3.91 Å and in all at 3.93 Å. The real crystal's pattern can be another.", "Spin–orbit coupling is added to the collinear state by second variation. In r²SCAN the spin moments within atomic spheres are Cr ±3.16 μB.", "The spins come out lying in the plane at right angles to c. Along c they cost 0.122 meV per magnetic atom more, so K = −0.216 MJ/m³, to within about 0.157 from the k-points and how they are summed. Within the plane, [110] is easier than a by 0.096 meV per magnetic atom. K is too near its error, so which direction is easier isn't settled.", "In meV per magnetic atom, the energy along [110] less that along c is made of −0.308 from spin–orbit coupling in second variation with smearing, +0.178 from removing the smearing and +0.008 from the dipolar fields between the atoms (without a sample's shape). Half the change in each element's spin–orbit energy is Cr +0.003, Pt −0.653, Ag −0.102. That splits what two elements cause together equally between them, and would add up to the first part if second order were exact. Here the shares add up to −0.752, which is far from it, so they are at best a rough guide to which element causes the anisotropy.", "Orbital moments are means over a site's atoms, projected on orthogonalised (Löwdin) atomic orbitals, in second variation, and positive where parallel to the atom's spin.", "The dipolar part is summed over the spin density of the run without spin–orbit coupling. It leaves out each atom's field on itself, taking an atom to be all the points that lie nearest to it. With touching spheres as the atoms, it would be +0.007 meV per magnetic atom, in place of +0.008.", "In its projected form, r²SCAN sees the spin density only along the direction that is being tested, so a tilt of the spins away from that direction has no exchange field.", "By the DFT code's own check, second variation's spin–orbit part may be off even in sign, through terms of higher order in the coupling or too coarse a k-mesh.", "The finest k-mesh has 3,456 points. The directions' energies are summed on it by tetrahedra, which have no smearing but converge more slowly with the k-mesh. The density, the spin and orbital moments and the elements' shares have a Gaussian smearing of 0.1 eV. The PAW data and the cutoff, of 627 eV, are the defaults of the DFT code."]}, "run_times": {"this_property": ["r²SCAN single point (24 atoms, 128 k-points, spin-polarised): 1.8 min on 8 vCPUs (Intel Xeon).", "NumPy and SciPy, dipolar sum over the spin density: 22 s on 8 vCPUs (Intel Xeon).", "r²SCAN single point with force-theorem magnetic anisotropy, continued from the converged state, 3 runs (24 atoms, 128 k-points, spin-polarised): from 5.6 min to 33 min (3,456-point k-mesh for the non-self-consistent bands) on 8 vCPUs (Intel Xeon), summing to 55 min.", "Together these used 7.6 vCPU-hours."]}}